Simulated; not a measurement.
{"formula": "CdPa2O6", "space_group": "Immm", "property": "electric field gradients and quadrupole couplings", "method": {"name": "r²SCAN", "program": "dft", "known_error": "In our tests on 74 crystals, 83 quadrupole couplings of various elements lay typically 10% from the measured ones, and within 25% four times in five, though small ones can be far off."}, "notes": ["The gradients are for atoms at rest. Vzz is the tensor's principal value of largest size. A coupling is the size of eQVzz/h, for the isotope's tabulated quadrupole moment Q (Stone, IAEA, INDC(NDS)-0833, 2021). A site's number counts its element's sites in the structure's order. The gradients are calculated with harder PAW data than usual, which can change the gradients at elements other than Pa by about a tenth.", "Spin–orbit coupling is left out, which can move the gradients at and beside Pa. In our tests it moved some heavy elements' by next to nothing, and Bi's in Bi₂Se₃ by over half.", "The remaining notes are on the crystal's structure and ground state.", "Few compounds of Pa have been made, so a missing competing phase is likelier than usual.", "Where empty 5f levels set the gap, that in r²SCAN can be far narrower than a hybrid functional's, and we haven't tested it against measurement."], "structure": {"cell": {"a": 3.841, "b": 5.385, "c": 11.281}, "sites": [["Cd", "2a", 0, 0, 0], ["Pa", "4i", 0, 0, 0.3365], ["O", "4h", 0, 0.233, 0.5], ["O", "8l", 0, 0.2604, 0.1745]], "relaxed_in": "r²SCAN", "starting_structure": "a guess, made by putting other elements into another crystal's structure, and relaxing or resizing it with learned potentials"}, "values": {"sites": {"Cd": {"Vzz_1e21_V_per_m2": 1.35, "asymmetry": 0.55}, "Pa": {"Vzz_1e21_V_per_m2": -5.57, "asymmetry": 0.34, "Vzz_axis": "along c"}, "O1": {"Vzz_1e21_V_per_m2": 0.41, "asymmetry": 0.1, "isotope": "17O", "quadrupole_coupling_size_MHz": 0.256, "highest_NQR_line_MHz": 0.077}, "O2": {"Vzz_1e21_V_per_m2": 0.44, "asymmetry": 0.48, "isotope": "17O", "quadrupole_coupling_size_MHz": 0.273, "highest_NQR_line_MHz": 0.078}}}, "ground_state": {"method": "r²SCAN", "program": "dft", "energy_above_hull_meV_per_atom": 0, "magnetic_order": "none"}, "run_times": {"this_property": ["r²SCAN single point with electric field gradients (9 atoms, 320 k-points, 800 eV cutoff): 38 s on 4 vCPUs (Intel Xeon)."]}}